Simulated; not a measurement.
{"formula": "K3TbGe3O8(OH)2", "space_group": "Pnma", "property": "electric field gradients and quadrupole couplings", "method": {"name": "r²SCAN", "program": "our DFT code", "known_error": "In our tests on 74 crystals, 83 quadrupole couplings of various elements lay typically 10% from the measured ones, and within 25% four times in five, though small ones can be far off."}, "notes": ["The gradients are for atoms at rest. Vzz is the tensor's principal value of largest size. A coupling is the size of eQVzz/h, for the isotope's tabulated quadrupole moment Q (Stone, IAEA, INDC(NDS)-0833, 2021). A site's number counts its element's sites in the structure's order.", "Our tests had no ²H. Where water or a CH₃, NH₃ or NH₄ group turns, a measured coupling is an average, and can be far smaller.", "Any hyperfine field from the 4f moments of Tb is left out.", "The remaining notes are on the crystal's structure and ground state.", "Tb is calculated as trivalent, with its 4f electrons held in the core, so their moment and levels are left out. Its PAW file is pslibrary's, regenerated with an added f projector that was set by agreement with VASP.", "Tb's filled 4f level can really lie above the anions' bands, and narrow the gap greatly.", "The gap in r²SCAN is usually too narrow, unless a real 4f level lies inside it."], "caution": "Some of these results are doubtful; see the notes after them.", "values": {"sites": {"K1": {"Vzz_1e21_V_per_m2": -2.15, "asymmetry": 0.89, "Vzz_axis": "towards a neighbouring O", "isotope": "39K", "quadrupole_coupling_size_MHz": 3.14, "highest_NQR_line_MHz": 1.76}, "K2": {"Vzz_1e21_V_per_m2": -2.24, "asymmetry": 0.46, "Vzz_axis": "towards a neighbouring O", "isotope": "39K", "quadrupole_coupling_size_MHz": 3.26, "highest_NQR_line_MHz": 1.69}, "Tb": {"Vzz_1e21_V_per_m2": null}, "Ge1": {"Vzz_1e21_V_per_m2": -9.59, "asymmetry": 0.79, "isotope": "73Ge", "quadrupole_coupling_size_MHz": 45.5, "highest_NQR_line_MHz": 7.18}, "Ge2": {"Vzz_1e21_V_per_m2": -6.73, "asymmetry": 0.93, "isotope": "73Ge", "quadrupole_coupling_size_MHz": 31.9, "highest_NQR_line_MHz": 4.93}, "O1": {"Vzz_1e21_V_per_m2": 8.61, "asymmetry": 0.0, "isotope": "17O", "quadrupole_coupling_size_MHz": 5.33, "highest_NQR_line_MHz": 1.6}, "O2": {"Vzz_1e21_V_per_m2": 9.8, "asymmetry": 0.05, "isotope": "17O", "quadrupole_coupling_size_MHz": 6.06, "highest_NQR_line_MHz": 1.82}, "O3": {"Vzz_1e21_V_per_m2": 8.85, "asymmetry": 0.21, "isotope": "17O", "quadrupole_coupling_size_MHz": 5.48, "highest_NQR_line_MHz": 1.63}, "O4": {"Vzz_1e21_V_per_m2": 9.04, "asymmetry": 0.08, "isotope": "17O", "quadrupole_coupling_size_MHz": 5.6, "highest_NQR_line_MHz": 1.68}, "O5": {"Vzz_1e21_V_per_m2": -9.7, "asymmetry": 0.95, "isotope": "17O", "quadrupole_coupling_size_MHz": 6.0, "highest_NQR_line_MHz": 1.6}, "O6": {"Vzz_1e21_V_per_m2": 9.76, "asymmetry": 0.76, "isotope": "17O", "quadrupole_coupling_size_MHz": 6.04, "highest_NQR_line_MHz": 1.66}, "H": {"Vzz_1e21_V_per_m2": 2.66, "asymmetry": 0.1, "isotope": "2H", "quadrupole_coupling_size_MHz": 0.184, "highest_NQR_line_MHz": 0.142}}}, "structure": {"cell": {"a": 13.702, "b": 13.609, "c": 6.052}, "sites": [["K", "4c", 0.1292, 0.25, 0.0802], ["K", "8d", 0.1324, 0.0177, 0.4134], ["Tb", "4c", 0.4581, 0.25, 0.9147], ["Ge", "4c", 0.2447, 0.25, 0.5891], ["Ge", "8d", 0.0992, 0.599, 0.9112], ["O", "4c", 0.1198, 0.25, 0.5782], ["O", "4c", 0.2968, 0.25, 0.8465], ["O", "8d", 0.0324, 0.6298, 0.1448], ["O", "8d", 0.04, 0.6269, 0.6677], ["O", "8d", 0.131, 0.029, 0.9147], ["O", "8d", 0.2195, 0.6473, 0.9228], ["H", "8d", 0.0711, 0.0687, 0.8832]], "relaxed_in": "r²SCAN", "starting_structure": "a calculated one from the Materials Project"}, "ground_state": {"method": "r²SCAN", "program": "our DFT code", "energy_above_hull_meV_per_atom": 0, "magnetic_order_without_4f_moments": "none"}, "notes_on_the_results": {"notes": ["In 10²¹ V/m², Vzz comes out as −9.76 (asymmetry 0.47) at Tb. That isn't given as a value, since the 4f electrons are frozen as a round shell, which leaves out their own gradient.", "Where the asymmetry is near 1, Vzz's sign and axis say little."]}, "run_times": {"this_property": ["Our DFT code, r²SCAN single point with electric field gradients (76 atoms, 32 k-points): 67 s on 16 vCPUs (Intel Xeon)."]}}